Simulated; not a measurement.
{"step": "CNH* → NH* + C*", "face": "CoSi₂(111)", "about": "Part of a network of reactions for the thermal atomic layer deposition of CoSi2 on itself. The slab was cut from the crystal at rev-vdW-DF2's lattice (a = 5.349 Å), and is 10.7 Å thick, with its lowest 50% of atoms held and Si outermost. In rev-vdW-DF2 it had the lowest surface energy of 18 endings of 9 low-index faces that aren't polar, each in its smallest cell, at chemical potentials midway between those of the film's equilibria with its two neighbouring solids. In rev-vdW-DF2's tests of this slab with Cl, CO and an adatom, a finer k-mesh than the energies' moved an energy of adsorption by up to 0.02 eV (1.6%), a wider cell (where the site was the same) by 0.01 eV (1.2%), and more held layers by 0.09 eV (7.5%), where the percentages are of those energies' mean size.", "method": "Plane-wave PAW DFT in our DFT code. rev-vdW-DF2 made the structures and vibrations, from starts that learned potentials proposed, and r²SCAN+rVV10, optB88-vdW and RPBE are single points on those structures. optB88-vdW is close kin to rev-vdW-DF2, so their agreement shows little, and RPBE has no dispersion, so it binds large fragments too weakly. A star marks what is adsorbed. Each fragment is alone in its cell on a clean face, where a film that grows is crowded and rough. Energies are electronic, with no zero-point energy unless they say so. The slab is Co36Si72, with its lowest 54 atoms held, in a cell of 1.12 nm² by 27.5 Å, with a dipole correction. Its k-mesh is 2×2 shifted for structures and 3×3 shifted for energies, which are extrapolated from a Gaussian smearing of 0.2 eV. Each energy had a search for lower electronic states. rev-vdW-DF2's also tested for a magnet, and the other methods have spin only where it found one. Wavenumbers are with the slab held still, so by the reduced mass the stretch of a bond to one of its atoms is too low, by up to about half where that atom is much the lighter. Reactants and products are each at their lowest found, and apart, from runs that aren't among those timed here. Atoms count as bonded within 1.22 times the sum of their covalent radii plus 0.1 Å, and hollows of different stacking aren't told apart.", "search": "The learned potential PET-MAD began 18 scans and 40 guesses with the bonds half made, and refined the lowest, which it also tried at 24 other places. Another learned potential climbed from 32 copies of the lowest tops. DFT tried 1 of the lowest paths, and a lower one may exist. Moves between sites and conformers are taken to be faster than the step. One calculator jumped between all these structures, which is the likely cause of any warning on its trajectory's energy.", "known_errors": ["Against 15 barriers of small molecules on Ru, Rh, Ir and NiAl, derived from measurements (three are those of functionals that match molecular beams, one of them RPBE), the mean absolute error was 0.41 eV (46% of the mean size) in rev-vdW-DF2, 0.50 (55%) in r²SCAN+rVV10, 0.35 (39%) in optB88-vdW and 0.16 (18%) in RPBE. On average rev-vdW-DF2 put the 7 from the gas 0.56 eV (77%) too low, the 5 splittings on the surface 0.29 eV (31%) too low and the 3 recombinations 0.28 eV (22%) too high. In rev-vdW-DF2, 29 differences between them of over 0.2 eV (0.87 on average) were 58% off, and 86% had the right sign. So rev-vdW-DF2 missed our pass mark (0.2 eV and 25%, with differences under 50% off and 85% right in sign). RPBE met it. Trends between faces are barely tested. No measured case had a halogen, a precursor or a large ligand, or was on Mo or a silicide.", "A random 162 steps were searched again on PET-MAD alone, about three times as hard and from another seed. In rev-vdW-DF2 its top was over 0.1 eV lower (about 14% of a typical barrier) in 24, and that much higher in 11. Only 10 of the lower ones were converged saddles that lead to the products, and those were at most 0.5 eV lower.", "As a test of the program alone, VASP made r²SCAN+rVV10 single points on the same structures for 1099 steps of smaller fragments without spin. Its barriers differed from our DFT code's by a mean 0.004 eV (0.6% of their mean size), and by at most 0.03."], "outcome": "The top is a saddle that was converged on DFT's forces, with a negative curvature along its mode. DFT relaxations from its two sides gave the structures before and after it. Those could stop at 0.05 eV/Å, so either may be a shelf and no true minimum.", "top_above_the_reactants_eV": {"rev-vdW-DF2": 1.59, "r²SCAN+rVV10": 1.65, "optB88-vdW": 1.55, "RPBE": 1.95, "range": "0.40 eV, 24% of their mean size (0.10 eV without RPBE)"}, "reaction_energy_eV": {"rev-vdW-DF2": 0.99, "r²SCAN+rVV10": 1.14, "optB88-vdW": 0.91, "RPBE": 1.28, "range": "0.37 eV, 34% of their mean size (0.23 eV without RPBE)", "signs": "agree"}, "rates": {"about": "By transition-state theory, at kT/h over the highest in free energy of the top and the two sides, with no tunnelling, diffusion or count of equivalent paths. Where two fragments meet, a constant is per site, and is to be multiplied by both coverages. The adsorbate's atoms vibrate harmonically on a rigid slab, with imaginary modes and those under 50 cm⁻¹ raised to that, which understates the entropy of what is loosely bound.", "°C": [200, 300, 400], "forward": {"rev-vdW-DF2_zero_point_change_to_the_top_eV": 0.0, "rev-vdW-DF2_prefactor_over_the_top_at_300_°C_per_s": "1.3e+11", "log10_rate_constant_per_s": {"rev-vdW-DF2": [-5.7, -2.8, -0.8], "r²SCAN+rVV10": [-6.4, -3.4, -1.3], "optB88-vdW": [-5.3, -2.5, -0.5], "RPBE": [-9.5, -6.0, -3.5], "range": [4.2, 3.5, 3.0], "range_without_RPBE": [1.1, 0.9, 0.8]}}, "backward": {"rev-vdW-DF2_zero_point_change_to_the_top_eV": -0.04, "rev-vdW-DF2_prefactor_over_the_top_at_300_°C_per_s": "8.2e+12", "log10_rate_constant_per_s": {"rev-vdW-DF2": [6.9, 8.0, 8.7], "r²SCAN+rVV10": [7.8, 8.7, 9.4], "optB88-vdW": [6.5, 7.7, 8.5], "RPBE": [6.2, 7.4, 8.2], "range": [1.6, 1.3, 1.2], "range_without_RPBE": [1.3, 1.0, 0.9]}}}, "in_rev-vdW-DF2": {"apart": {"CNH*": "C to 1 Co", "C*": "C to 2 Co and 2 Si", "NH*": "N to 1 Co and 2 Si"}, "along_the_path": {"before": {"eV_against_the_top_on_the_structures_mesh": -1.12, "parting_C1–N2_Å": 1.42, "bonded": "C to 2 Co and 2 Si; N to 1 Co and 1 Si"}, "top": {"eV_against_the_top_on_the_structures_mesh": 0.0, "parting_C1–N2_Å": 2.16, "bonded": "C to 2 Co and 2 Si; N to 1 Co and 1 Si"}, "after": {"eV_against_the_top_on_the_structures_mesh": -0.27, "parting_C1–N2_Å": 2.77, "bonded": "C to 2 Co and 2 Si; N to 1 Co and 1 Si"}}, "at_the_top": {"bonds_to_the_slab_Å": {"C1–Si(s)": [1.82, 1.92], "C1–Co(s)": [1.84, 1.9], "N2–Si(s)": [1.72], "N2–Co(s)": [2.03]}, "own_bonds_Å": {"N2–H3": 1.02}, "bader_charge_e": -2.57, "bader_charges_e": {"C1": -1.51, "N2": -1.43, "H3": 0.37}, "work_function_eV": {"clean": 5.15, "with_it": 4.84}, "d_band_centre_of_the_bonded_atoms_when_clean_eV": -1.26, "largest_move_of_a_slab_atom_Å": 1.01, "wavenumbers_cm-1": "318i 274 345 554 594 668 767 806 3393", "structure_Å": "C1 0.00 0.00 -0.13; N2 0.26 -1.75 1.12; H3 -0.30 -2.05 1.92; Si(s) 1.23 -0.59 -1.48; Co(s) -0.84 -1.58 -0.57; Co(s) 1.03 1.55 -0.52; Si(s) -1.01 1.32 0.63; Si(s) 1.31 -2.73 0.18"}}, "notes_on_the_results": {"doubts": ["C* moves an atom of the slab by 1.04 Å, so it doesn't simply lie on the face as that was cut.", "The top moves an atom of the slab by 1.01 Å, so it doesn't simply lie on the face as that was cut."]}, "run_times": ["a search for a fragment's poses with the learned potential PET-MAD (111 atoms): 269 s on 16 vCPUs (AMD EPYC).", "a search for a step's saddles with the learned potential PET-MAD (111 atoms): 1,646 s on 16 vCPUs (AMD EPYC).", "rev-vdW-DF2 search for a saddle and its ends in our DFT code, with the learned potential PET-MAD choosing the steps (111 atoms): 401 s on 16 vCPUs (AMD EPYC).", "rev-vdW-DF2 relaxation of a slab in our DFT code (108 atoms): 32 s on 16 vCPUs (AMD EPYC).", "rev-vdW-DF2 single point on a slab in our DFT code, with a search for lower electronic states, 3 runs (108 to 111 atoms): 19 to 447 s each on 16 vCPUs (AMD EPYC).", "r²SCAN+rVV10 single point on a slab in our DFT code, with a search for lower electronic states, 2 runs (108 to 111 atoms): 115 to 306 s each on 16 vCPUs (AMD EPYC).", "optB88-vdW single point on a slab in our DFT code, with a search for lower electronic states, 2 runs (108 to 111 atoms): 45 to 93 s each on 16 vCPUs (AMD EPYC).", "RPBE single point on a slab in our DFT code, with a search for lower electronic states, 2 runs (108 to 111 atoms): 34 to 80 s each on 16 vCPUs (AMD EPYC).", "searches for saddles and their ends with a learned potential, and not DFT (111 atoms): 34 s on one shared H100.", "rev-vdW-DF2 force constants of an adsorbate by finite differences in our DFT code (111 atoms): 375 s on 16 vCPUs (AMD EPYC)."]}